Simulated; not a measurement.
{"formula": "Sc2Sn", "space_group": "Cmcm", "property": "a calculation that gave no result", "of": {"calculation": "magnetocrystalline anisotropy", "settings": {"functional": "r2SCAN", "self-consistent": false}}, "method": {"name": "magnetocrystalline anisotropy, for the crystal as relaxed in r²SCAN", "program": "dft"}, "caution": "The crystal's structure or ground state is in some doubt; see the notes after the results.", "structure": {"cell": {"a": 4.119, "b": 14.816, "c": 4.489}, "sites": [["Sc", "4c", 0, 0.0769, 0.25], ["Sc", "4c", 0, 0.75, 0.25], ["Sn", "4c", 0, 0.3999, 0.25]], "relaxed_in": "r²SCAN", "starting_structure": "a calculated one from the Open Quantum Materials Database"}, "ground_state": {"method": "r²SCAN", "program": "dft", "energy_above_hull_meV_per_atom": 95, "magnetic_order": "ferromagnetic", "kind_of_order_is_decided_in_this_method": false}, "notes_on_the_results": {"notes": ["The anisotropy is not settled, since the spins' response to spin–orbit coupling could not be solved.", "The remaining notes are on the crystal's structure and ground state.", "Another structure of this formula, one from Alexandria in space group Pnma, lies 52 meV per atom below the crystal.", "The magnetic order is undecided, since the lowest states are too close to rank with confidence. DFT often gives a metal weak moments that the real one lacks, so this one's may not be real."]}, "run_times": {"this_calculation": ["r²SCAN single point with force-theorem magnetic anisotropy, stopped by an error (6 atoms, 288 k-points, spin-polarised): 36 s on 16 vCPUs (Intel Xeon)."]}}